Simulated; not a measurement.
{"title": "Ligand's swap with surface hydrogen, on Ge(100)-(2×1), with one H on each dimer atom: ZrCl₄ swaps Cl for the hydrogen of Ge–H", "sort": "ligand's swap with surface hydrogen", "process": "Steps of this sort occur in area-selective deposition. These molecules and this surface are one of many combinations that were calculated for comparison, and need not be a working process.", "equation": "Ge–H* + ZrCl₄ → Ge–Cl* + ZrHCl₃", "notation": "A star marks what is bound to the surface.", "surface": "Ge(100)-(2×1), with one H on each dimer atom", "molecules": ["ZrCl₄, zirconium tetrachloride"], "series": [{"series": "on several surfaces: ZrCl₄ swaps Cl for the hydrogen of X–H", "what_changes": "the surface", "here": "Ge(100)-(2×1), with one H on each dimer atom"}, {"series": "on Ge(100)-(2×1), with one H on each dimer atom: MCl₄ swaps Cl for the hydrogen of Ge–H", "what_changes": "the central atom M", "here": "Zr"}, {"series": "on Ge(100)-(2×1), with one H on each dimer atom: ZrL₄ swaps L for the hydrogen of Ge–H", "what_changes": "the ligand L", "here": "Cl"}], "method": {"slab": "The slab was cut from the bulk crystal, with 7 atomic layers and an H-capped back. The lowest 2 layers and their H are held. The cell has r²SCAN+rVV10's own lattice constants. For this record DFT relaxed all but the 32 held atoms of the slab's 80 (Ge₅₆H₂₄), in a periodic cell of 11.31 by 11.31 Å at 90° (1.28 nm²) that is 27.5 Å high.", "dft": "Plane-wave PAW DFT in our DFT code, with a cutoff of 510 eV (around which the plane waves fade out), a 2×2 mesh of k-points shifted from Γ by 0.5 and 0.5 of a step, Gaussian smearing of 0.01 eV and a dipole correction. Each gas is one molecule in a box, at the same cutoff. Structures were converged on r²SCAN+rVV10's own forces, to 0.03 eV/Å unless a doubt says otherwise, by our optimiser, in which a learned potential only chooses the next point. Each energy is then a single point with a search for lower electronic states, magnetic ones included. The values in HSE06-D3(BJ), rev-vdW-DF2, RPBE and ωB97M-V are such single points on r²SCAN+rVV10's structures, and not those methods' own minima or saddles. RPBE has no dispersion term, so can put a state that dispersion binds, as it does a large adsorbed molecule, far too high.", "search": "Paths were searched with the potential PET-MAD (PET-MAD-S 1.6, learned from r²SCAN without spin), with D3(BJ) added. From 2 choices of reacting atoms it relaxed 224 poses with the bonds half made, tried to climb from 32 of them to saddles, and drove the bonds from 20 other starts, and found 52 paths, repeats included. A second learned potential made 151 further searches for saddles and relaxed 200 poses of the adsorbed gas. The path that is given began as the second potential's proposal. 5 of the lowest paths were then tried in DFT. The record gives one that runs downhill from the gas if there is one, and otherwise the lowest, preferring those without side reactions. Each saddle has a negative curvature in DFT, and was followed down on both sides. A lower path, or another reaction altogether, may exist. Any barrier between the gas and the path's start wasn't searched for in DFT.", "zero_point_terms": "They are harmonic, from the vibrations of 11 atoms at and around the reacting bonds, with all the others held. Each is for r²SCAN+rVV10's own states, and needn't suit a method whose value is between others.", "warnings": "The optimiser's points go through the program's interface for dynamics, which can warn of a trajectory's energy whenever the search jumps to an unrelated structure. A real change of electronic state at a given structure shows against its single point, and is then listed as a doubt."}, "known_errors": ["This sort of step hasn't been checked against measurements. Where 17 of our saddles' energies from the gas were set against experiments, mostly for small molecules on silicon and metals, r²SCAN+rVV10 was off by 0.38 eV on average (70% of their mean size), and too low in 16. On the same structures the error was 0.30 eV (55%) in rev-vdW-DF2, 0.28 eV (51%) in RPBE.", "In 97 random steps of this kind, searched with one potential, a second search with twice the tries found a path more than 0.1 eV lower, or one with no barrier, in 16, where barriers averaged 0.9 eV. Three slower ones hadn't ended, and neither search can find a mechanism that wasn't among its routes.", "On our structures, mostly of non-metals, VASP's single points repeated 133 of r²SCAN+rVV10's barriers to 0.008 eV on average (1% of their mean size), and 159 reaction energies to 0.012 eV (1%). A finer k-mesh moved such values by under 0.01 eV on average (under 1%), and by 0.17 eV at most.", "Energies are electronic ones, extrapolated to no smearing, with no zero-point, thermal or entropy terms and no spin–orbit coupling. They hold for this slab and coverage, and the slab's size wasn't varied for this case."], "reacting_bonds": {"site_and_mechanism": "at a GeH bonded to three Ge", "bonds_to_form": ["Ge50–Cl83", "Zr81–H74"], "bonds_to_break": ["Ge50–H74"], "bonds_free_to_break_or_stay": ["Zr81–Cl83"]}, "outcome": "One saddle was found on the path. The path's largest rise is from the adsorbed complex to the products apart.", "values": [{"quantity": "barrier", "definition": "The energy of the saddle less that of the adsorbed complex. The path itself starts 0.06 eV above the latter, and no barrier between those two was calculated.", "eV": {"r²SCAN+rVV10": 1.22, "HSE06-D3(BJ)": 1.21, "rev-vdW-DF2": 1.1, "RPBE": 0.96, "ωB97M-V": 1.35}, "agreement": "The slab's 4 methods with dispersion span 0.25 eV, or 20% of r²SCAN+rVV10's value.", "zero_point_term_to_add_eV": {"r²SCAN+rVV10": -0.02}}, {"quantity": "saddle's energy from the gas", "definition": "The energy of the saddle less that of the reactants apart. It's negative where the saddle lies below the gas's level.", "eV": {"r²SCAN+rVV10": 0.65, "HSE06-D3(BJ)": 0.4, "rev-vdW-DF2": 0.61, "RPBE": 1.46, "ωB97M-V": 0.66}, "agreement": "The slab's 4 methods with dispersion agree on the sign, and span 0.26 eV, or 40% of r²SCAN+rVV10's value. RPBE, without dispersion, has the same sign as r²SCAN+rVV10.", "zero_point_term_to_add_eV": {"r²SCAN+rVV10": -0.01}}, {"quantity": "reverse barrier", "definition": "The energy of the saddle less that of the path's end.", "eV": {"r²SCAN+rVV10": 0.13, "HSE06-D3(BJ)": 0.15, "rev-vdW-DF2": 0.08, "RPBE": 0.04, "ωB97M-V": 0.26}, "agreement": "The slab's 4 methods with dispersion span 0.18 eV, or 138% of r²SCAN+rVV10's value.", "zero_point_term_to_add_eV": {"r²SCAN+rVV10": -0.01}}, {"quantity": "largest rise", "definition": "Each method's own largest rise from one state to a later one, between the reactants and the products, among the states that it calculated. In r²SCAN+rVV10 it's from the adsorbed complex to the products apart.", "eV": {"r²SCAN+rVV10": 1.95, "HSE06-D3(BJ)": 2.08, "rev-vdW-DF2": 1.76, "RPBE": 1.46, "ωB97M-V": 1.97}, "agreement": "The slab's 4 methods with dispersion span 0.32 eV, or 16% of r²SCAN+rVV10's value.", "zero_point_term_to_add_eV": {"r²SCAN+rVV10": -0.05}}, {"quantity": "adsorption energy", "definition": "The energy of the adsorbed complex less that of the reactants apart. It's negative where the gas binds, before it reacts. Only places near the reacting sites were searched.", "eV": {"r²SCAN+rVV10": -0.57, "HSE06-D3(BJ)": -0.81, "rev-vdW-DF2": -0.48, "RPBE": 0.51, "ωB97M-V": -0.69}, "agreement": "The slab's 4 methods with dispersion agree on the sign, and span 0.33 eV, or 58% of r²SCAN+rVV10's value. RPBE, without dispersion, has the opposite sign to r²SCAN+rVV10.", "zero_point_term_to_add_eV": {"r²SCAN+rVV10": 0.01}}, {"quantity": "reaction energy", "definition": "The energy of the products apart less that of the reactants apart. It's negative where the step releases energy. The surface after was relaxed from this path's end, and may not be in its lowest form.", "eV": {"r²SCAN+rVV10": 1.38, "HSE06-D3(BJ)": 1.27, "rev-vdW-DF2": 1.28, "RPBE": 1.31, "ωB97M-V": 1.28}, "agreement": "The slab's 4 methods with dispersion agree on the sign, and span 0.11 eV, or 8% of r²SCAN+rVV10's value. RPBE, without dispersion, has the same sign as r²SCAN+rVV10.", "zero_point_term_to_add_eV": {"r²SCAN+rVV10": -0.04}}, {"quantity": "reaction energy before anything leaves", "definition": "The energy of the path's end less that of the reactants apart.", "eV": {"r²SCAN+rVV10": 0.52, "HSE06-D3(BJ)": 0.25, "rev-vdW-DF2": 0.53, "RPBE": 1.42, "ωB97M-V": 0.39}, "agreement": "The slab's 4 methods with dispersion agree on the sign, and span 0.28 eV, or 54% of r²SCAN+rVV10's value. RPBE, without dispersion, has the same sign as r²SCAN+rVV10.", "zero_point_term_to_add_eV": {"r²SCAN+rVV10": 0.0}}, {"quantity": "desorption energy of what leaves", "definition": "The energy of the products apart less that of the path's end. It includes the surface's relaxation afterwards, and no barrier to it was searched for.", "eV": {"r²SCAN+rVV10": 0.86, "HSE06-D3(BJ)": 1.02, "rev-vdW-DF2": 0.75, "RPBE": -0.11, "ωB97M-V": 0.89}, "agreement": "The slab's 4 methods with dispersion agree on the sign, and span 0.27 eV, or 31% of r²SCAN+rVV10's value. RPBE, without dispersion, has the opposite sign to r²SCAN+rVV10.", "zero_point_term_to_add_eV": {"r²SCAN+rVV10": -0.04}}], "rate_constants": {"about": "log₁₀ of rates in s⁻¹ over one saddle at one site, by harmonic transition-state theory. Each takes its method's energies, and r²SCAN+rVV10's quantum vibrations of the atoms that the zero-point terms cover, with those under 50 cm⁻¹ raised to that. The spread is that of the methods with dispersion. It isn't the whole error, since tunnelling, other paths, anharmonic motion and the other atoms' entropy are left out. None is given where a barrier is too low for the theory, or from a molecule that the method binds by under 3kT. They haven't been checked against measurements, and aren't rates of growth or etching.", "tables": [{"of": "From the gas over the saddle. It's for a free site and an ideal gas at 1 Torr, and holds while adsorbed molecules mostly desorb again. None is given where they would mostly fill the site. The products lie above this saddle, so the whole step can be far slower.", "rates": [{"celsius": 100, "log10_per_second": {"r²SCAN+rVV10": -8.5, "HSE06-D3(BJ)": -5.1, "rev-vdW-DF2": -8.0, "RPBE": -19.5, "ωB97M-V": -8.6}, "spread_in_decades": 3.5}, {"celsius": 200, "log10_per_second": {"r²SCAN+rVV10": -6.5, "HSE06-D3(BJ)": -3.8, "rev-vdW-DF2": -6.1, "RPBE": -15.2, "ωB97M-V": -6.6}, "spread_in_decades": 2.8}, {"celsius": 300, "log10_per_second": {"r²SCAN+rVV10": -5.2, "HSE06-D3(BJ)": -3.0, "rev-vdW-DF2": -4.9, "RPBE": -12.3, "ωB97M-V": -5.2}, "spread_in_decades": 2.2}, {"celsius": 400, "log10_per_second": {"r²SCAN+rVV10": -4.2, "HSE06-D3(BJ)": -2.3, "rev-vdW-DF2": -3.9, "RPBE": -10.3, "ωB97M-V": -4.3}, "spread_in_decades": 2.0}]}, {"of": "From the adsorbed complex over the saddle. The molecule can desorb instead, so this doesn't rank gases by how readily they react. The products lie above this saddle, so the whole step can be far slower.", "rates": [{"celsius": 100, "log10_per_second": {"r²SCAN+rVV10": -4.0, "HSE06-D3(BJ)": -3.9, "rev-vdW-DF2": -2.3, "RPBE": null, "ωB97M-V": -5.7}, "spread_in_decades": 3.4}, {"celsius": 200, "log10_per_second": {"r²SCAN+rVV10": -0.5, "HSE06-D3(BJ)": -0.4, "rev-vdW-DF2": 0.8, "RPBE": null, "ωB97M-V": -1.9}, "spread_in_decades": 2.7}, {"celsius": 300, "log10_per_second": {"r²SCAN+rVV10": 1.7, "HSE06-D3(BJ)": 1.8, "rev-vdW-DF2": 2.8, "RPBE": null, "ωB97M-V": 0.6}, "spread_in_decades": 2.2}, {"celsius": 400, "log10_per_second": {"r²SCAN+rVV10": 3.3, "HSE06-D3(BJ)": 3.3, "rev-vdW-DF2": 4.2, "RPBE": null, "ωB97M-V": 2.4}, "spread_in_decades": 1.8}]}, {"of": "Backwards from the path's end over the saddle. The molecule can desorb instead, so this doesn't rank gases by how readily they react.", "rates": [{"celsius": 100, "log10_per_second": {"r²SCAN+rVV10": 10.7, "HSE06-D3(BJ)": 10.4, "rev-vdW-DF2": 11.4, "RPBE": null, "ωB97M-V": 8.9}, "spread_in_decades": 2.5}, {"celsius": 200, "log10_per_second": {"r²SCAN+rVV10": 11.1, "HSE06-D3(BJ)": 10.9, "rev-vdW-DF2": 11.6, "RPBE": null, "ωB97M-V": 9.7}, "spread_in_decades": 1.9}, {"celsius": 300, "log10_per_second": {"r²SCAN+rVV10": 11.3, "HSE06-D3(BJ)": 11.1, "rev-vdW-DF2": 11.8, "RPBE": null, "ωB97M-V": 10.2}, "spread_in_decades": 1.6}, {"celsius": 400, "log10_per_second": {"r²SCAN+rVV10": 11.5, "HSE06-D3(BJ)": 11.3, "rev-vdW-DF2": 11.9, "RPBE": null, "ωB97M-V": 10.5}, "spread_in_decades": 1.4}]}]}, "notes": ["A separate search over sites and conformers found no product of this equation alone that lies more than 0.05 eV below this path's."], "states": {"about": "All of these are r²SCAN+rVV10's, unless a key names another method. An atom's number is its place in the cell, and a bonded neighbour is any atom within about 1.3 times the sum of the covalent radii, which at a saddle can be a mere contact. Energies count from the surface before the step, with any arriving gas far away. An imaginary wavenumber is from DFT's curvature along a direction that the optimiser's model gave, so its size is a lower limit. Stiff vibrations are the harmonic ones above 1300 cm⁻¹, of the atoms around the reacting bonds alone. Bader's charges are left out where their basins were doubtful, and on a slab with covalent bonds between like atoms, where their signs can mislead. Löwdin's are on another scale, and are too positive by the electrons that their orbitals miss, as their mean shows. A slab's gap and edges are those of the whole thin slab at its k-points, surface states and underside included, so they aren't the material's own. Those points omit Γ, so they can overstate even the slab's gap, and serve only to compare states. Where a molecule has no bound empty level, its LUMO is a state of its box. The dipole is the whole cell's, and is positive where its positive end is on top.", "in_order": [{"state": "the surface before the step", "is": "a minimum", "lengths_Å": {"Ge50–H74": 1.54}, "stiff_vibrations_per_cm": [2048, 2056], "bonded_neighbours_Å": {"Ge50": "H74 1.54, Ge42 2.45, Ge47 2.45, Ge53 2.50", "H74": "Ge50 1.54"}, "loewdin_charges_e": {"Ge50": 0.1, "H74": -0.02, "mean of all atoms": 0.03}, "gap_eV": {"r²SCAN+rVV10": 1.39, "HSE06-D3(BJ)": 1.79}, "band_edges_from_the_vacuum_eV": {"r²SCAN+rVV10": {"highest_filled": -4.93, "lowest_empty": -3.54}, "HSE06-D3(BJ)": {"highest_filled": -5.11, "lowest_empty": -3.32}}, "dipole_e_Å": -0.01}, {"state": "the arriving gas", "is": "a molecule of ZrCl₄", "lengths_Å": {"Zr81–Cl83": 2.32}, "bonded_neighbours_Å": {"Zr81": "Cl82 2.32, Cl83 2.32, Cl85 2.32, Cl84 2.32", "Cl83": "Zr81 2.32"}, "loewdin_charges_e": {"Zr81": 1.23, "Cl83": -0.27, "mean of all atoms": 0.03}, "homo_lumo_gap_eV": {"r²SCAN+rVV10": 5.3, "HSE06-D3(BJ)": 6.2}}, {"state": "the adsorbed complex", "is": "a minimum off the path, the lowest that was found with the gas whole, which may lie at another site", "energy_eV": -0.57, "lengths_Å": {"Zr81–Cl83": 2.35, "Zr81–H74": 2.35, "Zr81–Ge50": 3.8}, "stiff_vibrations_per_cm": [1903, 2061], "bonded_neighbours_Å": {"Ge50": "H74 1.57, Ge42 2.44, Ge47 2.44, Ge53 2.50", "H74": "Ge50 1.57, Zr81 2.35", "Zr81": "Cl84 2.33, Cl85 2.33, Cl82 2.35, Cl83 2.35, H74 2.35", "Cl83": "Zr81 2.35"}, "loewdin_charges_e": {"Ge50": 0.14, "H74": -0.12, "Zr81": 1.19, "Cl83": -0.28, "mean of all atoms": 0.03}, "gap_eV": {"r²SCAN+rVV10": 1.39, "HSE06-D3(BJ)": 1.79}, "dipole_e_Å": -0.28}, {"state": "the path's start", "is": "a minimum", "energy_eV": -0.52, "lengths_Å": {"Ge50–Cl83": 3.88, "Zr81–H74": 2.28, "Ge50–H74": 1.57, "Zr81–Cl83": 2.35}}, {"state": "the saddle", "is": "a saddle", "energy_eV": 0.65, "lengths_Å": {"Ge50–Cl83": 2.41, "Zr81–H74": 1.9, "Ge50–H74": 2.11, "Zr81–Cl83": 2.6}, "angles_deg": {"H74–Ge50–Cl83": 71, "Zr81–Cl83–Ge50": 85, "Ge50–H74–Zr81": 115, "Cl83–Zr81–H74": 70}, "imaginary_wavenumber_per_cm": 57, "stiff_vibrations_per_cm": [1484, 2074], "bonded_neighbours_Å": {"Ge50": "Cl83 2.41, Ge47 2.45, Ge42 2.48, Ge53 2.54", "H74": "Zr81 1.90", "Zr81": "H74 1.90, Cl84 2.34, Cl85 2.35, Cl82 2.36, Cl83 2.60", "Cl83": "Ge50 2.41, Zr81 2.60"}, "loewdin_charges_e": {"Ge50": 0.26, "H74": -0.23, "Zr81": 1.15, "Cl83": -0.23, "mean of all atoms": 0.03}, "gap_eV": {"r²SCAN+rVV10": 1.36, "HSE06-D3(BJ)": 1.76}, "dipole_e_Å": -0.59}, {"state": "the path's end", "is": "a minimum", "energy_eV": 0.52, "lengths_Å": {"Ge50–Cl83": 2.27, "Zr81–H74": 1.88, "Ge50–H74": 2.84, "Zr81–Cl83": 2.74}, "stiff_vibrations_per_cm": [1545, 1988], "bonded_neighbours_Å": {"Ge50": "Cl83 2.27, Ge42 2.44, Ge47 2.44, Ge53 2.51", "H74": "Zr81 1.88", "Zr81": "H74 1.88, Cl84 2.34, Cl85 2.35, Cl82 2.38, Cl83 2.74, Ge53 3.43", "Cl83": "Ge50 2.27, Zr81 2.74"}, "loewdin_charges_e": {"Ge50": 0.28, "H74": -0.28, "Zr81": 1.13, "Cl83": -0.2, "mean of all atoms": 0.03}, "gap_eV": {"r²SCAN+rVV10": 1.43, "HSE06-D3(BJ)": 1.83}, "dipole_e_Å": -0.71, "other_bonds_since_the_reactants": "Ge53–Zr81 formed"}, {"state": "the surface after the step", "is": "a minimum", "lengths_Å": {"Ge50–Cl83": 2.19}, "stiff_vibrations_per_cm": [2065], "bonded_neighbours_Å": {"Ge50": "Cl83 2.19, Ge47 2.45, Ge42 2.45, Ge53 2.50", "Cl83": "Ge50 2.19"}, "loewdin_charges_e": {"Ge50": 0.31, "Cl83": -0.27, "mean of all atoms": 0.03}, "gap_eV": {"r²SCAN+rVV10": 1.4, "HSE06-D3(BJ)": 1.79}, "band_edges_from_the_vacuum_eV": {"r²SCAN+rVV10": {"highest_filled": -5.23, "lowest_empty": -3.83}, "HSE06-D3(BJ)": {"highest_filled": -5.42, "lowest_empty": -3.62}}, "dipole_e_Å": -0.23}, {"state": "the leaving gas", "is": "a molecule of ZrHCl₃", "lengths_Å": {"Zr81–H74": 1.83}, "stiff_vibrations_per_cm": [1728], "bonded_neighbours_Å": {"H74": "Zr81 1.83", "Zr81": "H74 1.83, Cl85 2.32, Cl84 2.32, Cl82 2.32"}, "loewdin_charges_e": {"H74": -0.24, "Zr81": 1.21, "mean of all atoms": 0.03}, "homo_lumo_gap_eV": {"r²SCAN+rVV10": 4.69, "HSE06-D3(BJ)": 5.67}}]}, "structures": {"about": "Positions in Å of the reacting groups and the atoms that hold them, with the vacuum along +z. The slab is periodic in its plane, so two bonded atoms may be printed a cell apart. The minima and saddles are r²SCAN+rVV10's.", "the path's start": "Ge42 7.13 6.97 14.01; Ge47 9.99 9.84 13.99; Ge50 9.05 7.92 15.18; Ge53 10.82 6.17 15.25; H74 8.70 8.35 16.65; Zr81 7.64 8.09 18.65; Cl82 8.52 5.93 18.37; Cl83 5.83 8.58 17.24; Cl84 6.61 7.94 20.73; Cl85 9.19 9.81 18.96", "the saddle": "Ge42 7.14 6.98 13.98; Ge47 10.02 9.89 13.98; Ge50 9.07 7.98 15.17; Ge53 10.80 6.12 15.25; H74 10.34 8.62 16.74; Zr81 9.77 8.16 18.49; Cl82 8.90 6.01 18.91; Cl83 7.71 8.73 17.01; Cl84 9.20 9.86 19.98; Cl85 12.07 7.89 18.89", "the path's end": "Ge42 7.09 6.96 13.98; Ge47 10.02 9.87 13.98; Ge50 9.03 7.93 15.10; Ge53 10.81 6.16 15.20; H74 11.24 8.26 16.86; Zr81 10.62 7.38 18.40; Cl82 9.17 5.51 18.65; Cl83 8.45 8.55 17.21; Cl84 10.37 8.98 20.09; Cl85 12.79 6.56 18.81"}, "run_times": ["search for the step's paths with the learned potential PET-MAD and D3(BJ) (85 atoms): 1,873 s on 16 vCPUs (AMD EPYC).", "first guesses at the step's saddles with the learned potential PET-MAD and D3(BJ) (85 atoms): 272 s on 16 vCPUs (AMD EPYC).", "searches for saddles and their ends with a learned potential, and not DFT, 3 runs (85 atoms): 11 to 130 s each on one shared H100.", "turning groups about their bonds, with no energies: 3 s on 4 vCPUs (AMD EPYC).", "relaxations with a learned potential, and not DFT, 2 runs (80 to 85 atoms): 18 to 23 s each on one shared H100.", "checks of the proposed structures with the learned potential PET-MAD and D3(BJ), 2 runs (85 atoms): 28 to 114 s each on 8 vCPUs (AMD EPYC, Intel Xeon).", "r²SCAN+rVV10 relaxation in our DFT code, with the learned potential PET-MAD choosing the steps, 8 runs (80 to 85 atoms): 43 to 182 s each on 16 vCPUs (AMD EPYC, Intel Xeon).", "r²SCAN+rVV10 single point in our DFT code, with a search for lower electronic states, 11 runs (80 to 85 atoms): 152 to 441 s each on 16 vCPUs (AMD EPYC, Intel Xeon, Intel Xeon 6975P-C).", "r²SCAN+rVV10 relaxation of a molecule in our DFT code, with the learned potential PET-MAD choosing the steps, 2 runs (5 atoms): 17 to 21 s each on 8 vCPUs (AMD EPYC, Intel Xeon).", "r²SCAN+rVV10 single point of a molecule in our DFT code, with a search for lower electronic states, 2 runs (5 atoms): 22 to 34 s each on 8 vCPUs (AMD EPYC, Intel Xeon).", "r²SCAN+rVV10 search for saddles and their ends in our DFT code, with the learned potential PET-MAD choosing the steps (85 atoms): 1,699 s on 16 vCPUs (Intel Xeon).", "search for the lowest product with the learned potential PET-MAD and D3(BJ) (85 atoms): 127 s on 16 vCPUs (AMD EPYC).", "rev-vdW-DF2 single point of a molecule in our DFT code, with a search for lower electronic states, 2 runs (5 atoms): 20 to 25 s each on 8 vCPUs (AMD EPYC).", "RPBE single point of a molecule in our DFT code, with a search for lower electronic states, 2 runs (5 atoms): 11 to 14 s each on 8 vCPUs (AMD EPYC).", "HSE06-D3(BJ) single point of a molecule in our DFT code, with a search for lower electronic states, 2 runs (5 atoms): 22 to 25 s each on 8 vCPUs (AMD EPYC).", "ωB97M-V single point of a molecule in our DFT code, with a search for lower electronic states, 2 runs (5 atoms): 51 to 55 s each on 8 vCPUs (AMD EPYC).", "rev-vdW-DF2 single point in our DFT code, with a search for lower electronic states (80 atoms): 61 s on 16 vCPUs (AMD EPYC).", "RPBE single point in our DFT code, with a search for lower electronic states (80 atoms): 61 s on 16 vCPUs (AMD EPYC).", "HSE06-D3(BJ) single point in our DFT code, with a search for lower electronic states (80 atoms): 19 s on one H200.", "ωB97M-V single point in our DFT code, with a search for lower electronic states (80 atoms): 48 s on one H200.", "rev-vdW-DF2 single points on 4 structures in our DFT code, with a search for lower electronic states (85 atoms): 755 s on 16 vCPUs (Intel Xeon).", "RPBE single points on 4 structures in our DFT code, with a search for lower electronic states (85 atoms): 706 s on 16 vCPUs (Intel Xeon).", "HSE06-D3(BJ) single points on 4 structures in our DFT code, with a search for lower electronic states (85 atoms): 2,710 s on 16 vCPUs (AMD EPYC).", "ωB97M-V single points on 4 structures in our DFT code, with a search for lower electronic states (85 atoms): 15,771 s on 16 vCPUs (Intel Xeon).", "r²SCAN+rVV10 force constants by finite differences in our DFT code, 5 runs (80 to 85 atoms): 410 to 1,904 s each on 16 vCPUs (AMD EPYC, Intel Xeon, Intel Xeon 6975P-C).", "r²SCAN+rVV10 force constants by finite differences in our DFT code, 2 runs (5 atoms): 88 to 104 s each on 8 vCPUs (AMD EPYC)."]}